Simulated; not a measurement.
{"formula": "Cu3S2", "space_group": "R32", "property": "band gap", "method": {"name": "HSE06, without phonons or spin–orbit coupling", "program": "dft", "known_error": "In our tests HSE06 left no gap in two magnets that are measured to have one of about 1 eV or more."}, "notes": ["The calculation keeps the crystal's symmetry, so it could miss a gap that needs orbitals or charges to order, or atoms to pair."], "caution": "The crystal's structure or ground state is in some doubt; see the notes after the results.", "structure": {"cell": {"a": 5.935, "c": 7.433}, "sites": [["Cu", "9d", 0.7415, 0, 0], ["S", "6c", 0, 0, 0.2501]], "relaxed_in": "r²SCAN", "starting_structure": "a calculated one from the Alexandria database"}, "values": {"band_gap_eV": 0.0, "sizes_of_the_largest_moments_within_atomic_spheres_μB": {"S": 0.19, "Cu": 0.18}}, "ground_state": {"method": "r²SCAN", "program": "dft", "energy_above_hull_meV_per_atom": 46, "band_gap_eV": 0.0, "magnetic_order": "ferromagnetic"}, "notes_on_the_results": {"notes": ["It isn't counted as a half-metal in HSE06: the majority spin has a gap of 2.16 eV, but the Fermi level lies at or beyond its lower edge.", "The remaining notes are on the crystal's structure and ground state.", "The crystal lies 46 meV per atom above another structure of this formula, one built by analogy with a form of Cu₃Se₂, in space group P-42_1m.", "DFT often gives a metal weak moments that the real one lacks, so this one's may not be real."]}, "run_times": {"this_property": ["HSE06 single point with band energies (5 atoms, 200 k-points, bands at 4 k-points, spin-polarised): 2.3 min on 16 vCPUs (Intel Xeon).", "PBEsol+U single point (5 atoms, 32 k-points, spin-polarised): 5 s on 4 vCPUs (Intel Xeon).", "HSE06 single point (5 atoms, 200 k-points, spin-polarised): 43 s on 16 vCPUs (Intel Xeon).", "Together these used 49 vCPU-minutes."]}}